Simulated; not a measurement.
{"formula": "Ca2Ir3PdAs4", "space_group": "P-4m2", "property": "electric field gradients and quadrupole couplings", "method": {"name": "r²SCAN", "program": "dft", "known_error": "These runs use's own PAW data, which differ from the ground state's."}, "notes": ["The gradients are for atoms at rest. Vzz is the tensor's principal value of largest size. A coupling is the size of eQVzz/h, for the isotope's tabulated quadrupole moment Q (Stone, IAEA, INDC(NDS)-0833, 2021). A site's number counts its element's sites in the structure's order.", "Spin–orbit coupling is left out, which can move the gradients at and beside Ir. In our tests it moved some heavy elements' by next to nothing, and Bi's in Bi₂Se₃ by over half."], "caution": "Some of these results are doubtful; see the notes after them.", "values": {"sites": {"Ca": {"Vzz_1e21_V_per_m2": -0.42, "asymmetry": 0.12, "isotope": "43Ca", "quadrupole_coupling_size_MHz": 0.417, "highest_NQR_line_MHz": 0.089}, "Ir1": {"Vzz_1e21_V_per_m2": -6.87, "asymmetry": 0.0, "Vzz_axis": "along c", "isotope": "191Ir", "quadrupole_coupling_size_MHz": 136, "highest_NQR_line_MHz": 67.8}, "Ir2": {"Vzz_1e21_V_per_m2": -5.71, "asymmetry": 0.19, "Vzz_axis": "along c (towards a neighbouring As)", "isotope": "191Ir", "quadrupole_coupling_size_MHz": 113, "highest_NQR_line_MHz": 56.7}, "Pd": {"Vzz_1e21_V_per_m2": null}, "As1": {"Vzz_1e21_V_per_m2": -5.91, "asymmetry": 0.0, "isotope": "75As", "quadrupole_coupling_size_MHz": 44.5, "highest_NQR_line_MHz": 22.2}, "As2": {"Vzz_1e21_V_per_m2": -6.12, "asymmetry": 0.0, "isotope": "75As", "quadrupole_coupling_size_MHz": 46.0, "highest_NQR_line_MHz": 23.0}, "As3": {"Vzz_1e21_V_per_m2": 3.28, "asymmetry": 0.76, "isotope": "75As", "quadrupole_coupling_size_MHz": 24.7, "highest_NQR_line_MHz": 13.5}}}, "structure": {"cell": {"a": 4.349, "c": 9.713}, "sites": [["Ca", "2g", 0, 0.5, 0.2581], ["Ir", "1a", 0, 0, 0], ["Ir", "2g", 0, 0.5, 0.6163], ["Pd", "1b", 0.5, 0.5, 0], ["As", "1c", 0.5, 0.5, 0.5], ["As", "1d", 0, 0, 0.5], ["As", "2g", 0, 0.5, 0.8648]], "relaxed_in": "r²SCAN", "starting_structure": "a calculated one from the Alexandria database"}, "ground_state": {"method": "r²SCAN", "program": "dft", "energy_above_hull_meV_per_atom": 82, "magnetic_order": "none"}, "notes_on_the_results": {"notes": ["In 10²¹ V/m², Vzz comes out as +5.89 (asymmetry 0.00) at Pd. That isn't given as a value, since it's what is left of large parts that cancel, on which our codes have disagreed.", "By Löwdin's projections in the DFT code, Ir1's d orbitals hold 8.17 electrons, and dxy + dx²−y² − (dxz + dyz)/2 − dz² is −0.21, with z along the axis of Vzz; Ir2's d orbitals hold 8.11 electrons, and dxy + dx²−y² − (dxz + dyz)/2 − dz² is −0.16, with z along the axis of Vzz. These counts move charge from anions to cations, so they compare only between sites with like neighbours, and to about 0.03 electron. A positive imbalance makes Vzz more positive, but uneven p orbitals, which aren't counted, often outweigh it.", "The gradient at Ir1 and Ir2 is less sure than the known error says.", "At Ca, As1, As2 and As3, a coarser mesh of k-points may change the gradient by up to a quarter, or by 0.04 × 10²¹ V/m² where it is small."]}, "run_times": {"this_property": ["r²SCAN single point with electric field gradients (10 atoms, 2,250 k-points): 2.8 min on 4 vCPUs (Intel Xeon).", "r²SCAN single point with electric field gradients on a coarser k-mesh as a check (10 atoms, 1,024 k-points): 87 s on 4 vCPUs (Intel Xeon).", "r²SCAN single point (10 atoms, 486 k-points): 32 s on 4 vCPUs (AMD EPYC).", "Together these used 19 vCPU-minutes."]}}